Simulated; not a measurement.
{"formula": "Ni2WSe4", "space_group": "I-42m", "property": "orbital make-up of the electronic states", "method": {"name": "r²SCAN+rVV10, with Löwdin's projections of the states", "program": "our DFT code", "known_error": "In our tests on 61 crystals, our DFT code and VASP agreed within 0.05 eV on a centre and 1 point on a share nine times in ten, but another choice of orbitals often changes a share by 10 to 60% of itself, and typically moves a centre by 0.1 eV, or by 0.3 for an early metal's d and 0.7 for a metal's p."}, "notes": ["Our DFT code projects the states on free atoms' orbitals, made orthogonal by Löwdin's method, and our own script averages over energy, so counts and shares are approximate.", "A shell's centre is the mean energy of the middle 80% of its filled states, over all its element's atoms, and its marks are the means around their 10% and 90% points. Its count includes its share of the bonds, so a formally empty shell has one too.", "Energies are from the Fermi level, and states are counted down to −12 eV, or −17 for W 5d and Se 4p. A shell may have gaps between its marks, so its centre is a mean and needn't be a level. Weight in a distant band can pull a mark far out, and the centre too.", "Densities of states are of both spins, and are converged to about 5%, except beside narrow peaks and in dips. Those at the Fermi level are averaged over about 0.1 eV, so beside a steep edge they take in its tail.", "The rest of the states lies in shells that aren't named, such as most elements' outer s, or in no orbital, as between the atoms. Most metals' empty p shells aren't projected on, so their neighbours' counts and shares take in part of that weight.", "These states are calculated without spin–orbit coupling, which would split Se 4p and W 5d.", "The remaining notes are on the crystal's structure and ground state.", "Without a U, r²SCAN+rVV10 can turn an insulating sulfide or selenide with moments into a metal, as r²SCAN did GaV₄S₈ in our tests, though most such metals had no gap in HSE06 either.", "r²SCAN+rVV10 can give a metal moments that are too large, or that the real one lacks, and can choose the wrong order."], "structure": {"cell": {"a": 5.47, "c": 10.568}, "sites": [["Ni", "4c", 0, 0.5, 0], ["W", "2a", 0, 0, 0], ["Se", "8i", 0.2471, 0.2471, 0.374]], "relaxed_in": "r²SCAN+rVV10", "starting_structure": "a calculated one from the Alexandria database"}, "values": {"filled_shells": {"Ni 3d": {"electrons_per_atom": 8.7, "centre_eV": -2.04, "lower_mark_eV": -4.1, "upper_mark_eV": -0.7}, "W 5d": {"electrons_per_atom": 5.0, "centre_eV": -3.54, "lower_mark_eV": null, "upper_mark_eV": -1.1}, "Se 4p": {"electrons_per_atom": 4.4, "centre_eV": -3.75, "lower_mark_eV": -5.5, "upper_mark_eV": -1.3}}, "states_at_the_fermi_level_per_eV_per_atom": 0.58, "mean_states_per_eV_per_atom_in_ranges_from_the_fermi_level": {"−1.5 to 0 eV": 0.92, "−0.3 to 0 eV": 0.48, "0 to 0.3 eV": 0.59, "0 to 1.5 eV": 0.23}, "shares_at_the_fermi_level_percent": {"Ni 3d": 60, "Se 4p": 28, "W 5d": 8, "the rest": 4}, "states_at_the_fermi_level_per_eV_per_atom_of_its_element": {"Ni 3d": 1.21, "W 5d": 0.31, "Se 4p": 0.29}}, "ground_state": {"method": "r²SCAN+rVV10", "program": "our DFT code", "energy_above_hull_meV_per_atom": 133, "magnetic_order": "antiferromagnetic"}, "notes_on_the_results": {"notes": ["Part of W 5d lies far down, among the s bands, which pull its lower mark down to −8.0 eV, so that isn't given as a value.", "Within 1.5 eV of the Fermi level the density of states, per eV and atom and averaged over about 0.1 eV, is highest (1.71) at −1.25 eV. It stays above half of that from −1.53 to −0.88 eV, which reaches beyond those 1.5 eV. Unaveraged, it is under 0.002, as in a gap or a very light band, from about +0.53 to +1.23 eV."]}, "run_times": {"this_property": ["Our DFT code, r²SCAN+rVV10 single point with density of states (14 atoms, 196 k-points, 1,008-point k-mesh for the density of states, spin-polarised): 2.1 min on 16 vCPUs (AMD EPYC)."]}}